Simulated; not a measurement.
{"formula": "BaPdAs", "space_group": "P6_3/mmc", "property": "Bader charges", "method": {"name": "r²SCAN+rVV10, with Bader's analysis of the density", "program": "our DFT code", "known_error": "In our tests on over 100 crystals, our DFT code's and VASP's mean charges of an element differed by 0.01 e in the median, and by about 0.3 e at most, in perchlorates, where our DFT code's match a calculation with all the electrons."}, "notes": ["A Bader charge is not an oxidation state: in a salt it's usually smaller, and in an alloy it also counts how the atoms share the space.", "Our own script averages the atoms' charges, and gives any maximum of the density on a bond between two like atoms of a non-metal or metalloid to those atoms.", "Electrons between the atoms, as in an electride, count as an atom's unless the density has a maximum there."], "values": {"mean_charges_e": {"Ba": 1.31, "Pd": -0.51, "As": -0.8}, "mean_basin_volumes_Å3": {"Ba": 26.5, "Pd": 24.0, "As": 26.9}}, "structure": {"cell": {"a": 4.343, "c": 9.465}, "sites": [["Ba", "2a", 0, 0, 0], ["Pd", "2c", "1/3", "2/3", 0.25], ["As", "2d", "1/3", "2/3", 0.75]], "relaxed_in": "r²SCAN+rVV10", "starting_structure": "a calculated one from the Alexandria database"}, "ground_state": {"method": "r²SCAN+rVV10", "program": "our DFT code", "energy_above_hull_meV_per_atom": 0, "magnetic_order": "none"}, "run_times": {"this_property": ["Our DFT code, r²SCAN+rVV10 single point with Bader charges (6 atoms, 864 k-points): 17 s on 4 vCPUs (AMD EPYC)."]}}